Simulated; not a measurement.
{"formula": "W10O29", "space_group": "P2/m", "property": "relaxed structure and ground state", "method": {"name": "PBEsol", "program": "dft", "in_general": "The crystal is relaxed with density functional theory in a plane-wave PAW code, using PBEsol, a GGA functional, with spin. DFT starts from a learned potential's guess (PET-MAD or PET-OMat) where that lies near the starting structure, and from the starting structure too where the guess goes far. A few collinear magnetic orders are tried wherever a moment survives, and the relaxation keeps the starting symmetry unless such an order lowers it. All this is at 0 K, for perfectly ordered crystals, without zero-point energy, spin–orbit coupling, a Hubbard U or long-range dispersion forces."}, "values": {"volume_Å3_per_atom": 13.8, "density_g_per_cm3": 7.1, "formation_energy_eV_per_atom": -2.214, "band_gap_eV": 0.0, "magnetic_order": "none"}, "structure": {"cell": {"a": 12.071, "b": 3.782, "c": 23.65, "beta": 94.43}, "sites": [["W", "2m", 0.0167, 0, 0.8231], ["W", "2m", 0.1137, 0, 0.3297], ["W", "2m", 0.1441, 0, 0.9735], ["W", "2m", 0.1758, 0, 0.619], ["W", "2m", 0.2351, 0, 0.486], ["W", "2m", 0.272, 0, 0.1236], ["W", "2m", 0.308, 0, 0.7728], ["W", "2m", 0.4001, 0, 0.276], ["W", "2m", 0.4358, 0, 0.9249], ["W", "2m", 0.4742, 0, 0.5679], ["O", "1a", 0, 0, 0], ["O", "1d", 0.5, 0, 0], ["O", "2m", 0.0341, 0, 0.6382], ["O", "2m", 0.0506, 0, 0.2591], ["O", "2m", 0.0821, 0, 0.8956], ["O", "2m", 0.1239, 0, 0.5322], ["O", "2m", 0.1265, 0, 0.1541], ["O", "2m", 0.1618, 0, 0.7911], ["O", "2m", 0.172, 0, 0.416], ["O", "2m", 0.2088, 0, 0.0506], ["O", "2m", 0.2497, 0, 0.6871], ["O", "2m", 0.2592, 0, 0.312], ["O", "2m", 0.2911, 0, 0.9484], ["O", "2m", 0.3196, 0, 0.5744], ["O", "2m", 0.335, 0, 0.2059], ["O", "2m", 0.3702, 0, 0.8448], ["O", "2m", 0.4013, 0, 0.4796], ["O", "2m", 0.4177, 0, 0.103], ["O", "2m", 0.4546, 0, 0.7424], ["O", "2m", 0.4668, 0, 0.3621], ["O", "2n", 0.018, 0.5, 0.8183], ["O", "2n", 0.1137, 0.5, 0.3376], ["O", "2n", 0.1446, 0.5, 0.9731], ["O", "2n", 0.1788, 0.5, 0.6111], ["O", "2n", 0.2521, 0.5, 0.4887], ["O", "2n", 0.2714, 0.5, 0.128], ["O", "2n", 0.308, 0.5, 0.7664], ["O", "2n", 0.4016, 0.5, 0.2841], ["O", "2n", 0.4368, 0.5, 0.9226], ["O", "2n", 0.4731, 0.5, 0.5621]], "relaxed_in": "PBEsol", "starting_structure": "a measured one from the Crystallography Open Database", "before_relaxation": {"space_group": "P2/m", "cell": {"a": 12.1, "b": 3.78, "c": 23.4, "beta": 95}, "sites": [["W", "2m", 0.019, 0, 0.822], ["W", "2m", 0.11, 0, 0.331], ["W", "2m", 0.147, 0, 0.974], ["W", "2m", 0.178, 0, 0.618], ["W", "2m", 0.24, 0, 0.483], ["W", "2m", 0.273, 0, 0.128], ["W", "2m", 0.308, 0, 0.771], ["W", "2m", 0.403, 0, 0.28], ["W", "2m", 0.437, 0, 0.923], ["W", "2m", 0.47, 0, 0.568], ["O", "1a", 0, 0, 0], ["O", "1d", 0.5, 0, 0], ["O", "2m", 0.034, 0, 0.643], ["O", "2m", 0.046, 0, 0.255], ["O", "2m", 0.083, 0, 0.898], ["O", "2m", 0.105, 0, 0.525], ["O", "2m", 0.127, 0, 0.153], ["O", "2m", 0.163, 0, 0.796], ["O", "2m", 0.175, 0, 0.407], ["O", "2m", 0.21, 0, 0.051], ["O", "2m", 0.243, 0, 0.694], ["O", "2m", 0.257, 0, 0.306], ["O", "2m", 0.292, 0, 0.948], ["O", "2m", 0.313, 0, 0.578], ["O", "2m", 0.338, 0, 0.204], ["O", "2m", 0.372, 0, 0.847], ["O", "2m", 0.4, 0, 0.474], ["O", "2m", 0.418, 0, 0.103], ["O", "2m", 0.452, 0, 0.745], ["O", "2m", 0.467, 0, 0.356], ["O", "2n", 0.019, 0.5, 0.822], ["O", "2n", 0.11, 0.5, 0.331], ["O", "2n", 0.147, 0.5, 0.974], ["O", "2n", 0.178, 0.5, 0.618], ["O", "2n", 0.24, 0.5, 0.483], ["O", "2n", 0.273, 0.5, 0.128], ["O", "2n", 0.308, 0.5, 0.771], ["O", "2n", 0.403, 0.5, 0.28], ["O", "2n", 0.437, 0.5, 0.923], ["O", "2n", 0.47, 0.5, 0.568]]}}, "measured": ["Measured at an unlisted temperature: a = 12.100 Å, b = 3.780 Å, c = 23.400 Å and β = 95.00° (Arkiv foer Kemi 1, 513, 1949; COD 1538317). The relaxed volume is 1.0% larger. In the measured cell, the relaxed fractional coordinates put every atom within 0.28 Å of its measured place. One W atom's nearest neighbours in the measured crystal include O at 1.88 Å, and in the relaxed one those two lie 2.13 Å apart."], "notes_on_the_results": {"notes": ["Relaxed W₁₀O₂₉: space group P2/m, 78 atoms in the primitive cell, 13.80 Å³ per atom, 7.10 g/cm³", "Neighbours: W1, W2, W3, W4, W6, W7, W8 and W9 have 6 O at 1.78 to 2.13 Å [WO₆ octahedron, uneven bonds, angles 73 to 101°]. W5 has 6 O at 1.77 to 2.25 Å [WO₆ octahedron, uneven bonds, angles 72 to 107°]. W10 has 6 O (5 at 1.75 to 1.95 and 1 at 2.20 Å) [WO₆ octahedron, uneven bonds, angles 74 to 106°]. O1, O2, O3, O5, O7, O8, O10, O12, O13, O16, O18, O19, O21, O22, O23, O24, O25, O26, O27, O28, O29 and O30 have 2 W at 1.80 to 2.00 Å (167 to 180° apart). O4, O9, O11, O15 and O20 have 2 W (1 at 1.75 to 1.78 and 1 at 2.03 to 2.13 Å) (170 to 178° apart). O6 has 2 W at 1.80 and 2.10 Å (114° apart). O14 and O17 have 3 W at 1.88 to 2.25 Å. The shortest W–W distance is 3.28 Å.", "DFT ends in this structure both from the starting structure and from a learned potential's guess.", "Formation energy: −2.214 eV per atom, from bcc W (space group Im-3m) and O₂ molecules.", "Magnetism: no moments. No lower state came from starting with parallel or opposed spins.", "Band gap (PBEsol): none, so it is a metal. Its Fermi level lies about 0.6 eV above a gap of about 0.7 eV, with 4 electrons between them for every 78 atoms. The density of states at the Fermi level, averaged over about 0.1 eV, is 0.10 per eV per atom."]}, "run_times": {"this_calculation": ["The learned potential PET-MAD, first guess at the structure, which DFT may not use (78 atoms): 38 s on 4 vCPUs (AMD EPYC).", "PBEsol single point, 17 runs: from 14 s (78 atoms, 16 k-points, light settings) to 1.8 min (156 atoms, 15 k-points, spin-polarised, light settings) on 16 vCPUs, summing to 10 min.", "PBEsol relaxation, 2 runs (78 atoms): 58 s (21 k-points, 9 steps) and 1.8 min (42 k-points, 10 steps) on 16 vCPUs (AMD EPYC).", "PBEsol single point with band energies (78 atoms, 48 k-points, bands at 98 k-points): 1.8 min on 16 vCPUs (Intel Xeon).", "Together these used 4.0 vCPU-hours."]}}